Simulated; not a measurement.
{"formula": "Na2CoAuH6", "space_group": "P-3m1", "property": "effective masses", "method": {"name": "r²SCAN without spin–orbit coupling or phonons, as the bare bands' conductivity masses, averaged over each edge's carriers at 300 K", "program": "The DFT code and BoltzTraP2 26.3.1", "known_error": "We have no test on the edges of a gap that may lie between d levels, whose masses depend strongly on the functional."}, "notes": ["A carrier's mass is the harmonic mean over directions.", "The distance to the next band is the least at one k-point, among the states within 0.1 eV of the edge.", "Spin–orbit coupling on its heavy atoms can change the masses markedly.", "Spin–orbit coupling splits a degenerate valence top, and can make the holes' density-of-states mass lighter.", "The remaining notes are on the crystal's structure and ground state.", "The gap in r²SCAN is typically 20 to 30% too narrow, by our tests.", "With spin–orbit coupling a gap in r²SCAN is usually too narrow, so it needn't be nearer the real one than the gap without.", "r²SCAN puts the magnetic metals Cr, Fe and Co too low in energy beside many of their compounds, so this crystal's energy above the hull may be too high."], "structure": {"cell": {"a": 5.005, "c": 5.055}, "sites": [["Na", "2d", "1/3", "2/3", 0.187], ["Co", "1a", 0, 0, 0], ["Au", "1b", 0, 0, 0.5], ["H", "6i", 0.1482, 0.8518, 0.833]], "relaxed_in": "r²SCAN", "starting_structure": "a calculated one from the Alexandria database"}, "values": {"electron_mass_mₑ": 0.57, "electron_masses_by_direction_mₑ": {"in the ab plane": 0.66, "along c": 0.45}, "electron_density_of_states_mass_mₑ": 1.3, "effective_density_of_conduction_states_at_300_K_per_cm3": 3.5e+19, "conduction_bottom_at": "L", "distance_to_the_next_conduction_band_eV": 1.43, "hole_mass_mₑ": 1.3, "hole_masses_by_direction_mₑ": {"in the ab plane": 2.0, "along c": 0.75}, "hole_density_of_states_mass_mₑ": 2.3, "effective_density_of_valence_states_at_300_K_per_cm3": 8.5e+19, "valence_top_at": "A", "distance_to_the_next_valence_band_eV": 0.0}, "ground_state": {"method": "r²SCAN", "program": "dft", "energy_above_hull_meV_per_atom": 51, "magnetic_order": "none"}, "notes_on_the_results": {"notes": ["Two bands meet at the valence top, to within 5 meV."]}, "run_times": {"this_property": ["r²SCAN single point with band energies, 2 runs (10 atoms, 5×5×5 k-mesh): 9 s (bands at 65 k-points) and 13 s (bands at 179 k-points) on 4 vCPUs (Intel Xeon).", "r²SCAN single point with band energies, 3 runs (10 atoms, 5×5×5 k-mesh): from 5 s (bands at 256 k-points) to 8 s (bands at 320 k-points) on 16 vCPUs (Intel Xeon), summing to 18 s.", "BoltzTraP2, band interpolation and Boltzmann transport (10 atoms, 3 bands, 460 irreducible k-points): 7 s on 4 vCPUs (Intel Xeon).", "Together these used 6.7 vCPU-minutes."]}}